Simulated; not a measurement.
{"formula": "Na5VCl8", "space_group": "Cmmm", "property": "refractive index and optical absorption", "method": {"name": "r²SCAN+U+rVV10 by independent particles, moved to HSE06's gap, without excitons, local fields, phonons or spin–orbit coupling", "program": "dft", "known_error": "We have no test on magnets, and in our tests on 54 other crystals with direct gaps over 1.2 eV, it missed the refractive index measured below the gap by 3% on average."}, "notes": ["In a magnet one shift for all transitions is crude, and those within an ion's own shell, which colour many such crystals, are missing.", "The onsets share the error of HSE06's gap. In our tests on 44 magnetic insulators of 3d metals, HSE06 missed the measured gap, mostly an edge of absorption, by 0.7 eV on average, and was usually too wide.", "Coordinates of k are in the reciprocal axes of the conventional cell.", "The remaining notes are on the crystal's structure and ground state.", "In our tests on five chlorides and bromides, the gap in r²SCAN with a U was up to 1.5 eV too narrow.", "r²SCAN+U+rVV10 can choose the wrong magnetic order, or give one to a crystal that really has none."], "caution": "The crystal's structure or ground state is in some doubt; see the notes after the results.", "structure": {"cell": {"a": 7.731, "b": 11.037, "c": 7.814}, "sites": [["Na", "2a", 0, 0, 0], ["Na", "8m", 0.25, 0.25, 0.2447], ["V", "2d", 0, 0, 0.5], ["Cl", "4i", 0, 0.2464, 0], ["Cl", "4j", 0, 0.2225, 0.5], ["Cl", "8o", 0.2195, 0, 0.2856]], "relaxed_in": "r²SCAN+U+rVV10 (U = 1 eV on V)", "starting_structure": "a calculated one, made by putting other elements into a structure from the Materials Project or the Crystallography Open Database and relaxing it with the learned potential PET-OMat"}, "values": {"refractive_index_at_long_wavelengths": 1.64, "electronic_permittivity": 2.68, "refractive_index_at_589_nm": 1.66, "refractive_index_at_589_nm_by_polarisation": {"along a": 1.68, "along b": 1.63, "along c": 1.69}, "birefringence_at_long_wavelengths": 0.048, "birefringence_at_589_nm": 0.06, "abbe_number": 32, "onset_of_direct_absorption_at_1_per_μm_eV": 4.03, "onset_above_band_gap_eV": 0.99, "onset_of_direct_absorption_at_10_per_μm_eV": 4.11, "direct_absorption_at_589_nm_per_μm": 0, "efficiency_of_an_ideal_solar_cell_0.5_μm_thick_by_direct_absorption_percent": 0.1}, "ground_state": {"method": "r²SCAN+U+rVV10", "program": "dft", "energy_above_hull_meV_per_atom": 7, "magnetic_order": "ferromagnetic", "kind_of_order_is_decided_in_this_method": false}, "notes_on_the_results": {"notes": ["Every transition is moved up by 1.41 eV, which makes the least direct gap 3.05 eV, as in HSE06. That is also its band gap, to within 0.02 eV.", "The transition across r²SCAN+U+rVV10's least direct gap, at the zone-boundary point k = (0, 1, 0), is forbidden or nearly so: its Kane energy 2|p|²/m is under 0.01 eV. No transition at that point up to 3.0 eV higher has a mean Kane energy of 1 eV.", "Direct absorption that is under 1 per μm, but can still matter in a thick piece, begins at the least direct gap of 3.05 eV.", "Some polarisation reaches 1 per μm at 4.01 eV, and at 4.18 eV all of them do, a spread of 0.17 eV. By axis, it is first reached at 4.06 eV along a, 4.18 eV along b and 4.01 eV along c.", "Up to 10 eV, the mean ε₂, smoothed by 0.1 eV, has peaks of 0.50 at 4.2 eV, 2.6 at 7.3 eV and 1.5 at 8.6 eV.", "Sunlight (AM1.5G) offers 1.6 mA/cm² above the band gap of 3.04 eV, of which a film 500 nm thick on a mirror, with no reflection at its front, absorbs 0.0. With only the radiative loss of a perfect absorber with that gap, a film's efficiency would be 0.1%.", "The remaining notes are on the crystal's structure and ground state.", "The magnetic order is undecided, since the lowest states are too close to rank with confidence.", "The gap depends on the order: in r²SCAN+U+rVV10 and on the same k-points, another state, with opposed spins and no net moment, has a gap that is 0.11 eV wider."]}, "run_times": {"this_property": ["HSE06 single point with band energies (14 atoms, 3×3×3 k-mesh, bands at 6 k-points, spin-polarised): 39 s on 16 vCPUs (Intel Xeon).", "r²SCAN+U+rVV10 single point with independent-particle optics (14 atoms, 144 k-points, 36-point k-mesh for the optics, 125 bands, k·p interpolation between the k-points, spin-polarised): 38 s on 16 vCPUs (Intel Xeon).", "r²SCAN+U+rVV10 single point with independent-particle optics (14 atoms, 144 k-points, 1 k-point for the optics, 30 empty bands, spin-polarised): 61 s on 16 vCPUs (Intel Xeon).", "Together these used 37 vCPU-minutes."]}}